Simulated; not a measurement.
{"fragment": "IrF3", "formula": "IrF3", "face": "Ir(111)", "about": "Part of a network of reactions for the thermal atomic layer deposition of Ir on itself. The slab was cut from the crystal at rev-vdW-DF2's lattice (a = 3.859 Å), and is 11.1 Å thick, with its lowest 67% of atoms held. In rev-vdW-DF2's tests of this slab with Cl, CO and an adatom, a finer k-mesh than the energies' moved an energy of adsorption by up to 0.02 eV (1.0%), a wider cell (where the site was the same) by 0.05 eV (2.3%), and more held layers by 0.06 eV (2.9%), where the percentages are of those energies' mean size.", "method": "Plane-wave PAW DFT. rev-vdW-DF2 made the structures and vibrations, from starts that learned potentials proposed, and r²SCAN+rVV10, optB88-vdW and RPBE are single points on those structures. optB88-vdW is close kin to rev-vdW-DF2, so their agreement shows little, and RPBE has no dispersion, so it binds large fragments too weakly. A star marks what is adsorbed. Each fragment is alone in its cell on a clean face, where a film that grows is crowded and rough. Energies are electronic, with no zero-point energy unless they say so. The slab is Ir96, with its lowest 64 atoms held, in a cell of 1.03 nm² by 27.5 Å, with a dipole correction. Its k-mesh is 2×2 shifted for structures and 3×3 shifted for energies, which are extrapolated from a Gaussian smearing of 0.2 eV. Each energy had a search for lower electronic states. rev-vdW-DF2's also tested for a magnet, and the other methods have spin only where it found one. Free molecules and solids were relaxed in rev-vdW-DF2 too, in cells and meshes of their own, and each method has one cutoff for them and the slab. Atoms count as bonded within 1.22 times the sum of their covalent radii plus 0.1 Å, and hollows of different stacking aren't told apart. Wavenumbers are with the slab held still, so by the reduced mass the stretch of a bond to one of its atoms is too low, by up to about half where that atom is much the lighter.", "search": "The learned potential PET-MAD relaxed 56 starts, which were made by docking it at random sites. It then tried 32 changes to the lowest. Another learned potential relaxed 96 more starts. DFT relaxed 2 of the proposed structures.", "known_errors": ["Against 9 binding energies of H, O and small molecules on Ru, Rh and Ir, derived from measurements, the mean absolute error was 0.33 eV (29% of the mean size) in rev-vdW-DF2, 0.49 (43%) in r²SCAN+rVV10, 0.33 (29%) in optB88-vdW and 0.29 (25%) in RPBE. In rev-vdW-DF2, all of them were too strong. RPBE's error is mostly that of NH₃ and two alkanes, which it binds too weakly or not at all. In rev-vdW-DF2, 7 differences between them of over 0.2 eV (0.61 on average) were 25% off, and 100% had the right sign. So rev-vdW-DF2 missed our pass mark (0.2 eV and 25%, with differences under 50% off and 85% right in sign). Trends between faces are barely tested. No measured case had a halogen, a precursor or a large ligand, or was on Mo or a compound.", "In all 26 whole reactions that were checked against tabulated enthalpies (of metal halides, carbonyls and RuO₄), all four methods put the way from the gaseous precursor to the film too far uphill, by a mean 1.6 to 1.9 eV a molecule (47% to 57% of the mean size). Their spread doesn't show this error, and how it's shared among the steps is unknown.", "A random 75 early fragments were searched again, about three times as hard and from another seed. In rev-vdW-DF2 that found a state over 0.1 eV lower (3% of a mean formation energy) in 6 of them, by at most 0.8 eV. The larger ones among them had had about 50 to 65 starts on PET-MAD, where later ones have 112."], "first_starts_that_became_something_else_on_PET-MAD": {"IrF2* + F*": 14}, "adsorption_energy_eV": {"reaction": "IrF3(g) → IrF3*", "unpaired_electrons_in_the_gas": 2, "rev-vdW-DF2": -4.26, "r²SCAN+rVV10": -4.58, "optB88-vdW": -4.23, "RPBE": -2.99, "range": "1.59 eV, 40% of their mean size (0.35 eV without RPBE)", "signs": "agree"}, "formation_energy_eV": {"reaction": "Ir(solid) + 3 HF(g) → IrF3* + 1.5 H2(g)", "rev-vdW-DF2": 1.29, "r²SCAN+rVV10": 0.91, "optB88-vdW": 1.0, "RPBE": 1.93, "range": "1.02 eV, 80% of their mean size (0.38 eV without RPBE)", "signs": "agree"}, "desorption": {"about": "Whole, by detailed balance with an ideal gas, assuming that every collision sticks with no barrier, on 15 sites a nm². It may react sooner. The adsorbate's atoms vibrate harmonically on a rigid slab, with imaginary modes and those under 50 cm⁻¹ raised to that, which understates the entropy of what is loosely bound.", "°C": [200, 300, 400], "rev-vdW-DF2_zero_point_change_on_adsorbing_eV": 0.03, "free_energy_of_adsorption_at_10_Pa_eV": {"rev-vdW-DF2": [-2.8, -2.51, -2.22], "r²SCAN+rVV10": [-3.12, -2.83, -2.54], "optB88-vdW": [-2.77, -2.48, -2.19], "RPBE": [-1.54, -1.25, -0.96]}, "log10_rate_constant_per_s": {"rev-vdW-DF2": [-26.1, -18.4, -13.0], "r²SCAN+rVV10": [-29.5, -21.2, -15.4], "optB88-vdW": [-25.8, -18.2, -12.8], "RPBE": [-12.7, -7.3, -3.6], "range": [16.8, 13.9, 11.8], "range_without_RPBE": [3.7, 3.0, 2.6]}}, "in_rev-vdW-DF2": {"bonded": "Ir to 2 Ir; F to 1 Ir (×2)", "bonds_to_the_slab_Å": {"Ir1–Ir(s)": [2.47, 2.48], "F2–Ir(s)": [2.18], "F4–Ir(s)": [2.18]}, "own_bonds_Å": {"Ir1–F2": 2.0, "Ir1–F3": 1.9, "Ir1–F4": 2.02}, "bader_charge_e": -0.64, "bader_charges_e": {"Ir1": 1.03, "F2": -0.57, "F3": -0.53, "F4": -0.57}, "work_function_eV": {"clean": 5.75, "with_it": 6.47}, "d_band_centre_of_the_bonded_atoms_when_clean_eV": -2.13, "largest_move_of_a_slab_atom_Å": 0.11, "wavenumbers_cm-1": "54 64 117 123 136 160 219 279 311 446 459 599", "poses_and_their_eV_above_it_on_the_structures_mesh": [["Ir to 2 Ir; F to 1 Ir (×2)", 0.0], ["Ir to 3 Ir", 1.06]], "structure_Å": "Ir1 0.00 0.00 2.10; F2 1.73 -1.00 2.18; F3 -0.06 0.04 4.00; F4 -1.75 1.01 2.16; Ir(s) -0.78 -1.19 0.08; Ir(s) 0.65 1.27 0.08; Ir(s) 2.05 -1.19 0.03; Ir(s) -2.13 1.23 0.02"}, "run_times": ["a search for a fragment's poses with the learned potential PET-MAD (100 atoms): 312 s on 16 vCPUs (AMD EPYC).", "relaxations with a learned potential, and not DFT (100 atoms): 11 s on one shared H100.", "rev-vdW-DF2 relaxation of a slab, 3 runs (96 to 100 atoms): 58 to 212 s each on 16 vCPUs (AMD EPYC).", "rev-vdW-DF2 single point on a slab, with a search for lower electronic states, 3 runs (96 to 100 atoms): 30 to 473 s each on 16 vCPUs (AMD EPYC).", "r²SCAN+rVV10 single point on a slab, with a search for lower electronic states, 2 runs (96 to 100 atoms): 206 to 208 s each on 16 vCPUs (AMD EPYC).", "optB88-vdW single point on a slab, with a search for lower electronic states, 2 runs (96 to 100 atoms): 52 to 74 s each on 16 vCPUs (AMD EPYC).", "RPBE single point on a slab, with a search for lower electronic states, 2 runs (96 to 100 atoms): 39 to 54 s each on 16 vCPUs (AMD EPYC).", "rev-vdW-DF2 force constants of an adsorbate by finite differences in the DFT code (100 atoms): 453 s on 16 vCPUs (AMD EPYC)."]}